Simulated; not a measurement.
{"formula": "La4CuZnRh2O12", "space_group": "P-1", "property": "orbital make-up of the electronic states", "method": {"name": "r²SCAN+U (U = 3 eV on Cu), with Löwdin's projections of the states", "program": "our DFT code", "known_error": "In our tests on eleven compounds of Cr to Ni, VASP's U, which acts on other orbitals than our DFT code's, gave the d states 1 to 9 points more of the valence edge, in one made the lowest empty state another band's, and moved the d states' centre up by up to 0.4 eV and the anion's p down by up to 0.6 in the five where those were compared, while another choice of orbitals often changes a share by 10 to 60% of itself."}, "notes": ["Our DFT code projects the states on free atoms' orbitals, made orthogonal by Löwdin's method, and our own script averages over energy, so counts and shares are approximate.", "A shell's centre is the mean energy of the middle 80% of its filled states, over all its element's atoms, and its marks are the means around their 10% and 90% points. Its count includes its share of the bonds, so a formally empty shell has one too.", "What a shell has below the lowest energy that is counted, as in the 2s bands of N, O and F, is left out, so its count can be short.", "In our tests against measurement (in arXiv:1505.05245 and arXiv:2007.11150), r²SCAN put the d states of Zn and Cd 1.6 to 3.2 eV too high.", "Energies are from the valence-band top, and states are counted down to −12 eV, or −17 for Zn 3d. A shell may have gaps between its marks, so its centre is a mean and needn't be a level. Weight in a distant band can pull a mark far out, and the centre too.", "The U lowers the filled states of the shell that it acts on and raises the empty ones, so these figures depend on its size.", "The shares of the highest filled and the lowest empty state are means over any states that are degenerate with them. Those within 0.3 eV can differ, since a flatter band nearby can outweigh that state.", "The rest of the states lies in shells that aren't named, such as most elements' outer s, or in no orbital, as between the atoms. Most metals' empty p shells aren't projected on, so their neighbours' counts and shares take in part of that weight.", "The d shell of La is wide enough to take in part of the neighbours' states, so its weight in the filled states can be too high.", "The f shell of La is empty in the free atom, so its count is mixed in from other states, and its weight in the filled states depends much on the projection.", "The remaining notes are on the crystal's structure and ground state.", "r²SCAN+U can choose the wrong magnetic order, or give one to a crystal that really has none.", "Where Cu is beyond divalent, the gap and the moments can be false: r²SCAN with a U gave both to LaCuO₃, whose films are paramagnetic metals (Wang et al., arXiv:2504.07369, 2025)."], "caution": "The crystal's structure or ground state is in some doubt; see the notes after the results.", "values": {"filled_shells": {"La 5d": {"electrons_per_atom": 1.1, "centre_eV": -3.65, "lower_mark_eV": -5.8, "upper_mark_eV": -1.4}, "La 4f": {"electrons_per_atom": 0.2, "centre_eV": -2.6, "lower_mark_eV": -5.0, "upper_mark_eV": -0.9}, "Cu 3d": {"electrons_per_atom": 9.2, "centre_eV": -4.01, "lower_mark_eV": -5.8, "upper_mark_eV": -1.6}, "Zn 3d": {"electrons_per_atom": 9.9, "centre_eV": -5.54, "lower_mark_eV": -6.5, "upper_mark_eV": -3.2}, "Rh 4d": {"electrons_per_atom": 7.0, "centre_eV": -3.31, "lower_mark_eV": -6.1, "upper_mark_eV": -0.3}, "O 2p": {"electrons_per_atom": 4.9, "centre_eV": -3.17, "lower_mark_eV": -5.8, "upper_mark_eV": -1.2}}, "shares_within_0.3_eV_of_the_valence_band_top_percent": {"Rh 4d": 48, "O 2p": 42, "La 5d": 3, "Cu 3d": 3, "La 4f": 1, "the rest": 3}, "shares_within_0.3_eV_of_the_conduction_band_bottom_percent": {"Rh 4d": 56, "O 2p": 36, "La 5d": 3, "La 4f": 1, "Cu 3d": 1, "the rest": 3}, "shares_of_the_highest_filled_state_percent": {"Rh 4d": 43, "O 2p": 43, "Cu 3d": 8, "La 5d": 2, "La 4f": 2, "Zn 3d": 1, "the rest": 3}, "shares_of_the_lowest_empty_state_percent": {"Rh 4d": 58, "O 2p": 32, "La 5d": 5, "Zn 3d": 1, "the rest": 3}, "other_spins_edge_below_the_valence_band_top_eV": 0.11, "other_spins_edge_above_the_conduction_band_bottom_eV": 1.8, "top_and_bottom_have_opposite_spins": false}, "structure": {"cell": {"a": 5.59, "b": 5.702, "c": 7.811, "alpha": 90.2, "beta": 90.21, "gamma": 90.89}, "sites": [["La", "2i", 0.0105, 0.551, 0.7535], ["La", "2i", 0.4903, 0.0511, 0.7521], ["Cu", "1a", 0, 0, 0], ["Zn", "1h", 0.5, 0.5, 0.5], ["Rh", "1b", 0, 0, 0.5], ["Rh", "1e", 0.5, 0.5, 0], ["O", "2i", 0.0889, 0.023, 0.2461], ["O", "2i", 0.2007, 0.2849, 0.5462], ["O", "2i", 0.2005, 0.2965, 0.9549], ["O", "2i", 0.2839, 0.7991, 0.5436], ["O", "2i", 0.3136, 0.7817, 0.9532], ["O", "2i", 0.4149, 0.5217, 0.2476]], "relaxed_in": "r²SCAN+U (U = 3 eV on Cu)", "starting_structure": "a calculated one from the Materials Project"}, "ground_state": {"method": "r²SCAN+U", "program": "our DFT code", "energy_above_hull_meV_per_atom": 4, "magnetic_order": "ferromagnetic"}, "notes_on_the_results": {"notes": ["The remaining notes are on the crystal's structure and ground state.", "The electrons with a U may settle in several states, and this is the lowest that a search found in this cell.", "The crystal has moments on Rh, which has no U, and in our tests on such compounds so narrow a gap in r²SCAN+U was typically a seventh of HSE06's.", "The ground state leaves out spin–orbit coupling, which is strong on Rh, and can change or remove the moments, and with them the order and any gap."]}, "run_times": {"this_property": ["Our DFT code, r²SCAN+U single point with density of states (20 atoms, 210 k-points, 700-point k-mesh for the density of states, spin-polarised): 6.7 min on 16 vCPUs (AMD EPYC)."]}}